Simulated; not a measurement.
{"formula": "FeIr4Al3", "space_group": "P4/mmm", "property": "relaxed structure and formation energy", "method": {"name": "r²SCAN", "program": "our DFT code", "known_error": "On magnetic metals in our tests, it missed measured formation enthalpies by 0.08 eV per atom and volumes by 2% on average. Its competing phases and elements may have used any of our builds. Put on one zero, their energies agreed within 0.13 meV per atom in nine of ten, but about one magnetic run in fifty ended in another state."}, "notes": ["A learned potential took the relaxation's first steps, and DFT finished it. No distortion of lower symmetry was looked for, except any that an order of spins or orbitals brings, so the crystal may be unstable against one.", "The values with spin–orbit coupling rest on a further run, with no atom moved and the spins started along c. All the others leave it out. In our tests on six compounds, our DFT code and VASP differed by 0.01 eV per atom on average in the coupling's effect on the formation energy.", "The hull is built from a list of measured and predicted phases of these elements, in the same method. Most of those were relaxed by a learned potential and then loosely by DFT, which in a few left the potential's cell as it was.", "In our tests the cohesive energies of 22 transition metals missed by 0.4 eV per atom on average, and a compound carries its elements' errors in proportion.", "The states at the Fermi level are averaged over about 0.1 eV.", "A label such as Al1 counts that element's sites, in the structure's order.", "The formation energy is relative to ferromagnetic bcc Fe, fcc Ir and fcc Al.", "r²SCAN puts the magnetic metals Cr, Fe and Co too low in energy beside many of their compounds, so one that has been made can seem unstable, most of all where that element is among its competing phases. In our tests, the formation energies of CoSb, Co₂P, Zr₂Co, HfCo₂, FeGe, FeSi and Cr₃Si lay about 0.1 to 0.2 eV per atom above measured ones, but those of Pt's alloys with Cr or Fe (CrPt₃, FePt, FePt₃ and Fe₃Pt) lay about as far below.", "r²SCAN can give a metal moments that are too large, or that the real one lacks, and can choose the wrong order."], "caution": "Some of these results are doubtful; see the notes after them.", "values": {"formation_energy_eV_per_atom": -0.823, "energy_above_hull_meV_per_atom": 12, "cohesive_energy_eV_per_atom": 6.32, "band_gap_eV": 0.0, "states_at_fermi_level_per_eV_per_atom": 0.38, "unenhanced_sommerfeld_coefficient_mJ_per_K2_per_mol_of_atoms": 0.89, "density_g_per_cm3": 13.96, "volume_Å3_per_atom": 13.47, "magnetic_order": "ferromagnetic", "kind_of_order_is_decided_in_this_method": false, "net_moment_μB_per_formula_unit": 4.58, "formation_energy_with_spin_orbit_eV_per_atom": -0.801, "band_gap_with_spin_orbit_eV": 0.0, "states_at_fermi_level_with_spin_orbit_per_eV_per_atom": 0.3, "dimensions_of_bonding": 3, "is_polar": false, "nearest_neighbours_Å": {"Ir–Al": 2.59, "Fe–Ir": 2.6}, "neighbours": {"Fe": "8 Ir at 2.60 Å and 6 Al (2 at 2.99 and 4 at 3.00 Å)", "Ir": "6 Al (4 at 2.59 and 2 at 2.60 Å), 2 Fe at 2.60 Å and 6 Ir (1 at 2.97 and 5 at 3.00 Å)", "Al1": "8 Ir at 2.59 Å, 2 Fe at 2.99 Å and 4 Al at 3.00 Å", "Al2": "8 Ir at 2.60 Å, 2 Al at 2.99 Å and 4 Fe at 3.00 Å", "Al3": "8 Ir at 2.59 Å and 6 Al (2 at 2.99 and 4 at 3.00 Å)"}, "lowest_mixture_of_other_formulas": [{"formula": "IrAl", "space_group": "Pm-3m", "share_of_atoms": 0.5, "formation_energy_eV_per_atom": -1.037, "structure_is_from": "the Materials Project"}, {"formula": "Ir2FeAl", "space_group": "P4/mmm", "share_of_atoms": 0.5, "formation_energy_eV_per_atom": -0.632, "structure_is_from": "our own calculations"}], "energy_above_that_mixture_meV_per_atom": 12}, "structure": {"cell": {"a": 4.246, "c": 5.977}, "sites": [["Fe", "1a", 0, 0, 0], ["Ir", "4i", 0, 0.5, 0.2511], ["Al", "1b", 0, 0, 0.5], ["Al", "1c", 0.5, 0.5, 0], ["Al", "1d", 0.5, 0.5, 0.5]], "relaxed_in": "r²SCAN", "before_relaxation": {"source": "a calculated one from the Alexandria database", "space_group": "P4/mmm", "cell": {"a": 4.274, "c": 6.023}, "sites": [["Fe", "1a", 0, 0, 0], ["Ir", "4i", 0, 0.5, 0.2514], ["Al", "1b", 0, 0, 0.5], ["Al", "1c", 0.5, 0.5, 0], ["Al", "1d", 0.5, 0.5, 0.5]]}}, "notes_on_the_results": {"notes": ["Another structure of this formula, one from our own calculations in space group Im-3m, lies 12 meV per atom below the crystal. That structure has a formation energy of −0.835 eV per atom and 13.5 Å³ per atom, and is listed with 8 atoms in its primitive cell. On its own mesh of k-points, that structure's gap is zero in r²SCAN.", "The magnetic order is undecided, since the lowest states are too close to rank with confidence."]}, "run_times": {"relaxation_and_ground_state": ["The learned potential PET-OMat, first guess at the structure, which DFT may not use (8 atoms): 7 s on 4 vCPUs (AMD EPYC).", "Our DFT code, r²SCAN single point, 11 runs: from 4 s (8 atoms, 96 k-points, spin-polarised) to 19 s (8 atoms, 768 k-points, spin-polarised) on 4 vCPUs (AMD EPYC), summing to 2.2 min.", "Our DFT code, r²SCAN single point, 4 runs (spin-polarised): from 9 s (16 atoms, 144 k-points, light settings) to 26 s (32 atoms, 96 k-points, light settings) on 16 vCPUs, summing to 54 s.", "Our DFT code, r²SCAN relaxation, 4 runs (spin-polarised): from 7 s (8 atoms, 360 k-points, 5 steps) to 53 s (32 atoms, 100 k-points, 4 steps) on 16 vCPUs (AMD EPYC), summing to 87 s.", "Our DFT code, r²SCAN single point with band energies (8 atoms, 768 k-points, bands at 207 k-points, spin-polarised): 12 s on 16 vCPUs (AMD EPYC).", "Our DFT code, r²SCAN single point with density of states (8 atoms, 245 k-points, 1,960-point k-mesh for the density of states, spin-polarised): 11 s on 16 vCPUs (AMD EPYC).", "Our DFT code, r²SCAN+SOC single point with density of states (8 atoms, 245 k-points, 1,960-point k-mesh for the density of states): 19 s on 16 vCPUs (AMD EPYC).", "Together these used 58 vCPU-minutes."]}}